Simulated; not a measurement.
{"material": "amorphous Ni₆₃Al₂₉Ta₈", "nominal_atomic_percent": {"Al": 29.0, "Ni": 63.0, "Ta": 8.0}, "how_its_cells_were_made": "The learned potential PET-MAD-S 1.6 cooled 6 melts of about 100 atoms (starting temperature 1700 to 2600 K) at 21 to 62 K/ps, with its pressure corrected to DFT's, to 45% of their starting temperature, and then to 300 K in a few ps. VASP, in r²SCAN at one k-point, without spin, then relaxed each glass's atoms and volume at 0 K. So fast a quench leaves more disorder than a real glass has, and the composition may really crystallise or unmix.", "cell": "Number 3 of 6. One cell's values scatter about the glass's.", "atoms_in_the_cell": {"Al": 28, "Ni": 61, "Ta": 8}, "structure": {"method": "A learned potential's quench, relaxed in r²SCAN by VASP.", "cubic_cell_side_angstrom": 10.536, "positions_angstrom": {"Al": [[3.51, 1.28, 1.11], [7.26, 8.73, 0.47], [3.33, 2.62, 5.1], [2.01, 4.58, 9.16], [9.31, 3.7, 4.66], [5.4, 6.31, 3.44], [0.63, 6.11, 2.78], [6.19, 3.81, 6.52], [1.15, 1.24, 8.19], [4.22, 2.62, 7.89], [0.85, 1.48, 2.05], [8.73, 2.65, 1.87], [0.32, 4.86, 6.86], [9.33, 10.14, 1.77], [4.82, 10.44, 7.73], [0.45, 7.81, 9.43], [2.11, 8.76, 6.03], [3.37, 7.07, 9.9], [3.08, 6.81, 1.94], [6.92, 2.54, 4.03], [4.5, 9.48, 10.17], [6.96, 10.32, 6.21], [7.6, 5.2, 10.51], [8.24, 7.47, 8.81], [8.42, 3.82, 7.82], [10.38, 7.38, 6.85], [4.32, 7.54, 7.45], [4.32, 4.17, 2.13]], "Ni": [[6.64, 5.69, 8.17], [1.25, 1.67, 4.53], [0.31, 3.61, 2.79], [5.38, 10.42, 1.64], [7.18, 6.68, 1.87], [5.3, 1.57, 5.8], [9.98, 5.7, 8.87], [8.1, 1.9, 5.94], [9.5, 1.49, 3.77], [10.36, 2.42, 6.39], [10.49, 3.18, 8.72], [7.68, 0.61, 0.15], [1.65, 2.38, 10.45], [5.08, 7.8, 1.23], [7.38, 0.79, 2.55], [2.59, 2.77, 2.87], [4.58, 8.62, 3.38], [2.78, 0.6, 6.45], [1.24, 4.03, 4.92], [6.05, 3.68, 9.16], [9.66, 6.01, 4.66], [8.77, 9.05, 6.94], [1.27, 6.33, 0.32], [2.18, 4.43, 1.23], [6.69, 1.72, 7.91], [5.79, 7.44, 9.49], [2.03, 3.1, 7.07], [8.92, 5.17, 2.43], [5.22, 5.41, 0.34], [0.68, 8.35, 1.46], [10.35, 8.35, 4.71], [6.57, 8.04, 7.08], [7.38, 5.05, 4.63], [0.44, 9.57, 7.91], [9.14, 7.84, 2.72], [5.05, 4.12, 4.47], [4.28, 5.25, 8.52], [3.95, 3.26, 10.25], [6.86, 8.84, 2.8], [7.01, 9.77, 8.76], [2.97, 9.36, 1.66], [6.66, 4.4, 2.42], [2.86, 5.22, 3.67], [9.37, 9.46, 9.92], [0.69, 10.05, 3.3], [5.87, 10.51, 4.11], [3.2, 0.91, 9.23], [4.84, 1.94, 3.11], [10.04, 1.37, 10.53], [5.45, 1.1, 9.77], [4.57, 9.33, 5.74], [8.41, 6.03, 6.73], [5.71, 6.14, 5.93], [8.47, 9.92, 4.27], [2.74, 9.16, 8.46], [9.34, 6.86, 0.53], [2.0, 6.73, 7.84], [8.24, 2.88, 9.98], [1.44, 6.5, 5.29], [2.05, 8.14, 3.6], [3.73, 7.19, 5.01]], "Ta": [[10.39, 0.07, 5.72], [3.2, 0.08, 3.86], [8.94, 0.89, 8.29], [7.67, 7.61, 4.83], [3.31, 5.11, 6.25], [1.38, 10.19, 10.48], [6.17, 2.56, 0.92], [10.31, 4.28, 0.41]]}}, "density": {"method": "The volume that VASP's r²SCAN gave after the learned potential's quench.", "known_error": "Against 31 measured amorphous metals it was 3% high on average, and its root-mean-square error in a change was 9%.", "g_per_cm3": 8.21}, "resistivity": {"method": "Calculated by the Kubo–Greenwood formula, in r²SCAN without spin, by our plane-wave PAW DFT code, at 500 eV on a shifted 3×3×3 mesh. The formula's delta function is broadened to a half-width of 0.1 eV at 1/e of its height. The conductivity is averaged over the axes. The structure is VASP's relaxed one, with no thermal motion, so the temperature enters only by the Fermi function. Spin–orbit coupling, localisation beyond the cell, and a real sample's impurities, voids and surfaces are left out.", "known_error": "It narrowly missed our bar on 93 measured amorphous metals with under 40% of Mn, Fe and Co. It was about 10% low on average, and the root-mean-square error of the logarithm was 26% (32% among films), against 53% for one constant. By a split made afterwards, the 71 that are based on transition metals give 21% against 28%, with 83% of clearly different pairs in the right order, where our bar is 85%. All ten that measure over 300 µΩ cm came out at 0.4 to 0.7 of that. Only one of the 93 held nitrogen, and none was a boride or phosphide of an early transition metal.", "at_300_k_microohm_cm": 135.0, "at_other_broadenings_microohm_cm": {"0.05 eV": 138.0, "0.2 eV": 133.0, "0.4 eV": 140.0}, "notes_on_the_results": {"cautions": ["Among the checked alloys that were calculated at 100 to 200 µΩ cm, one constant did as well as this method (22%), so a small difference from another such alloy may not be real."]}}, "density_of_states": {"method": "Our sums over the same levels, in r²SCAN without spin, by our plane-wave PAW DFT code, each broadened by exp(−x²/s²) with s = 0.15 eV, and counting both spins.", "known_error": "It wasn't checked against measurements. A measured Sommerfeld coefficient is larger than the bare one, by the electrons' coupling to vibrations and spins.", "at_the_fermi_level_per_ev_and_atom": 0.6}, "run_times": ["r²SCAN ground state and Kubo–Greenwood sums in our DFT code (97 atoms): 170 s on 16 vCPUs (AMD EPYC)."]}